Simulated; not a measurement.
{"formula": "MoCr2Pt8", "space_group": "C2/m", "property": "altermagnetism and spin splitting", "method": {"name": "r²SCAN", "program": "dft", "known_error": "Its classing of a given order agreed with a second analysis for all 137 antiferromagnets in our tests, so it is as sure as the calculated order and structure."}, "notes": ["In the calculated order, spins are opposed in all of the Cr–Cr pairs at 2.84 Å and in none at 3.93 Å. The real crystal's pattern can be another.", "The values leave out spin–orbit coupling.", "The remaining notes are on the crystal's structure and ground state.", "r²SCAN puts the magnetic metals Cr, Fe and Co too low in energy beside many of their compounds, so one that has been made can seem unstable, most of all where that element is among its competing phases.", "r²SCAN can give a metal moments that are too large, or that the real one lacks, and can choose the wrong order."], "values": {"is_altermagnet": false, "largest_spin_moment_within_a_sphere_μB": 3.04}, "structure": {"cell": {"a": 14.026, "b": 3.927, "c": 6.222, "beta": 106.1}, "sites": [["Mo", "2a", 0, 0, 0], ["Cr", "4i", 0.2781, 0, 0.3647], ["Pt", "4i", 0.0968, 0, 0.4468], ["Pt", "4i", 0.1823, 0, 0.9181], ["Pt", "4i", 0.3639, 0, 0.8152], ["Pt", "4i", 0.4529, 0, 0.2712]], "relaxed_in": "r²SCAN", "starting_structure": "a calculated one from the Alexandria database"}, "ground_state": {"method": "r²SCAN", "program": "dft", "energy_above_hull_meV_per_atom": 40, "magnetic_order": "antiferromagnetic"}, "notes_on_the_results": {"notes": ["It isn't an altermagnet, since an inversion takes one spin's atoms to the other's, which makes the two spins' bands the same at every k-point. None of the orders that were searched is one."]}}